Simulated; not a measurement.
{"formula": "Rb3Ce2US6", "space_group": "C2/m", "property": "band gap", "method": {"name": "HSE06, without phonons or spin–orbit coupling", "program": "dft", "known_error": "We have no test on such magnets, and in our tests on four magnetic dioxides of actinides HSE06 missed the measured gap by 0.3 eV on average."}, "notes": ["Whether the gap is direct is judged in the zone of the magnetic cell, which is twice as large as the crystal's primitive cell and folds its bands.", "Spin–orbit coupling, which is left out, splits a partly filled f shell, and may change this gap markedly.", "The remaining notes are on the crystal's structure and ground state.", "r²SCAN leaves the 4f electron of trivalent Ce at the Fermi level, which can make an insulator a metal. A partly filled 4f shell has several states in r²SCAN, and a calculation can end in one that is up to 0.1 eV per atom above the lowest.", "A partly filled 5f shell has several states in r²SCAN, and a calculation can end in one that is up to 0.1 eV per atom above the lowest, with another gap and another ranking of the magnetic orders.", "The ground state's moments on uranium are the spins alone, without the orbital moments that spin–orbit coupling brings. The real moments on uranium, and their order, may be quite different, or they may vanish.", "r²SCAN puts the filled 5f levels of uranium too high and the empty ones too low, so the real gap may be much wider than r²SCAN's.", "r²SCAN+rVV10 can choose the wrong magnetic order, or give one to a crystal that really has none."], "caution": "The crystal's structure or ground state is in some doubt; see the notes after the results.", "structure": {"cell": {"a": 7.311, "b": 12.663, "c": 7.984, "beta": 107.79}, "sites": [["Rb", "2a", 0, 0, 0], ["Rb", "4g", 0, 0.3322, 0], ["Ce", "4h", 0, 0.1667, 0.5], ["U", "2d", 0, 0.5, 0.5], ["S", "4i", 0.237, 0, 0.6991], ["S", "8j", 0.2306, 0.3355, 0.6985]], "relaxed_in": "r²SCAN+rVV10", "starting_structure": "a calculated one from the Alexandria database"}, "values": {"band_gap_eV": 1.21, "gap_type": "direct", "least_direct_gap_eV": 1.21, "band_gap_with_spin_orbit_eV": null}, "ground_state": {"method": "r²SCAN+rVV10", "program": "dft", "energy_above_hull_meV_per_atom": 0, "band_gap_eV": 0.47, "band_gap_with_spin_orbit_eV": 0.36, "magnetic_order": "antiferromagnetic", "kind_of_order_is_decided_in_this_method": false}, "notes_on_the_results": {"notes": ["HSE06 with spin–orbit coupling isn't set up here for magnets. The change that the coupling makes in r²SCAN+rVV10 would leave a gap of 1.10 eV, but what it does to this partly filled shell there needn't hold in HSE06.", "The remaining notes are on the crystal's structure and ground state.", "The magnetic order is undecided, since the lowest states are too close to rank with confidence."]}, "run_times": {"this_property": ["HSE06 single point with band energies (24 atoms, 18 k-points, bands at 6 k-points, spin-polarised): 60 min on 32 vCPUs (Intel Xeon).", "PBEsol+U single point, with its SCF unconverged (24 atoms, 4 k-points, spin-polarised): 9.4 min on 4 vCPUs (Intel Xeon).", "PBEsol+U single point, 2 runs (24 atoms, 4 k-points, spin-polarised): 58 s to 12 min each on 4 vCPUs (Intel Xeon).", "PBEsol+U search for the lowest filling of the orbitals (24 atoms, 4 k-points, spin-polarised, light settings): 7.9 min on 4 vCPUs (Intel Xeon).", "HSE06 single point with band energies, with its SCF unconverged, 2 runs (24 atoms, 18 k-points, bands at 6 k-points, spin-polarised): 7.0 to 19 min each on 32 vCPUs (Intel Xeon).", "Together these used 48 vCPU-hours."]}}